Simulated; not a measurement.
{"formula": "WMoCr4", "space_group": "F-43m", "property": "optical response and colour of a metal", "method": {"name": "r²SCAN", "program": "dft", "known_error": "In our tests on 21 metals, its reflectance near 633 nm missed the measured one by 4 percentage points in the median, but by 19 to 28 in copper, TiN and AuAl₂, and in an earlier test by 38 in VN."}, "notes": ["The spectrum is that of independent particles, without local fields or spin–orbit coupling. The free electrons' damping isn't calculated, but taken as 0.1 eV. The transitions between bands are smeared by 0.1 eV, and their lifetimes, which would smooth peaks and dips, are left out.", "A reflectance is a flat surface's at normal incidence, and the colour is that of its mirror reflection in daylight. They and ε are means over polarisations. The film is free-standing and has that mean ε, and the sunlight is AM1.5G. The sphere is far smaller than the wavelength, and a value for a range is a mean over photon energy.", "The lowest plasmon is taken as the first energy at which ε₁ rises through zero with an ε₂ under 2, or under 5 if that zero is sharp. The strongest peak of energy loss can lie far higher. Over 8 eV ε₁ often grazes zero, so the plasmon can be many eV wide, and another zero could have counted. Its energy hasn't been tested against measurement.", "The remaining notes are on the crystal's structure and ground state.", "r²SCAN puts the magnetic metals Cr, Fe and Co too low in energy beside many of their compounds, so one that has been made can seem unstable, most of all where that element is among its competing phases."], "values": {"unscreened_plasma_energy_of_free_electrons_eV": 3.5, "lowest_plasmon_eV": 10.64, "interband_onset_eV": null, "reflectance_percent": {"450 nm": 61, "550 nm": 62, "633 nm": 62, "650 nm": 61}, "permittivity_at_633_nm": {"ε1": 9.3, "ε2": 42}, "interband_ε2": {"0.5 eV": 95, "0.75 eV": 52, "1 eV": 40, "1.25 eV": 40, "1.5 eV": 41, "2 eV": 42, "3 eV": 26, "5 eV": 14}, "colour_CIELAB": {"L*": 83, "a*": 0, "b*": 1, "C*": 1}, "sunlight_absorbed_by_an_opaque_piece_percent": 37, "daylight_through_a_10_nm_film_percent": 11, "absorption_of_a_small_sphere_in_water_um2_per_um3": {"400 to 700 nm": 8.1, "700 to 1350 nm": 3.2}, "mean_interband_ε2_from_800_to_2500_nm": 49}, "structure": {"cell": {"a": 6.767}, "sites": [["W", "4a", 0, 0, 0], ["Mo", "4c", 0.25, 0.25, 0.25], ["Cr", "16e", 0.6251, 0.6251, 0.6251]], "relaxed_in": "r²SCAN", "starting_structure": "a calculated one from the Alexandria database"}, "ground_state": {"method": "r²SCAN", "program": "dft", "energy_above_hull_meV_per_atom": 289, "magnetic_order": "none"}, "notes_on_the_results": {"notes": ["The mean ε₁ first rises through zero at 0.91 eV, but with an ε₂ of 42 that is too damped to count as a plasmon. The lowest zero that is sharp, or has little loss, is the plasmon at 10.64 eV.", "Up to 8 eV, the mean ε₂ of the transitions between bands has a local peak of 30 at 4.6 eV. It is already over 1 at 0.3 eV, the lowest energy that is looked at, so no onset is given. A clear window, in which it stays under 1 just above the plasmon, is looked for only where the plasmon lies under 5 eV.", "Between 0.5 and 5 eV, a small sphere of it in water absorbs with its most prominent peak at 4.40 eV, where its cross-section for each volume is 19 μm² per μm³ and ε is −4.3 + 25i. The sphere's plasmon needs ε₁ near −3.5 and a small ε₂."]}, "run_times": {"this_property": ["r²SCAN single point with independent-particle optics (6 atoms, 9×9×9 k-mesh, 99 bands, k·p interpolation between the k-points): 81 s on 4 vCPUs (Intel Xeon)."]}}